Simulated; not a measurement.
{"compound": "Li2(C14H26N3Si)2", "formula": "C28H52Li2N6Si2", "g_per_mol": 542.8, "ligands_with_charges_guessed_from_their_bond_lengths": {"C14H26N3Si": "Cc1cc(C)n(C=C([N-][Si](C)(C)C)C(C)(C)C)n1, bound by 2 N to 2 metal atoms"}, "crystal": "The start is a measured structure (at 294 K, Jin and Wang, 2009, doi:10.1039/b811094h; COD 7051593). As it's used here, it's in C2/c and is made of molecules, with 2 C28H52Li2N6Si2 in a primitive cell.", "method": "Plane-wave PAW DFT in VASP 6.6.1, at 520 eV, without spin–orbit coupling. rev-vdW-DF2 relaxed the crystal, with its cell and in its starting symmetry unless a mode at Γ proved clearly unstable, and the free molecule. r²SCAN-D4, r²SCAN+rVV10 and, in all but the dearest crystals, PBE0-D4 are single points on those structures. The compound is taken to stay this crystal and to evaporate whole: melting, other crystal forms, the loss of a ligand and decomposition weren't calculated, so a value doesn't show that it can be sublimed. Each molecule is in a cube that keeps it over 9 Å from its images, with a dipole correction. The crystal's k-mesh is 2×2×1 for its energies, in a primitive cell of 9.5×10.2×19.2 Å, and repeats over at least 10.5 Å for its relaxation. PBE0's exact exchange is cut off at 7 Å in both phases. No other size of molecule was tried in the vapour. Its vibrations weren't calculated, so it has no vapour pressure, and the crystal's stability is untested.", "known_errors": ["In a check against measurements, rev-vdW-DF2 met our marks for enthalpies and temperatures, but missed our mark for changes between like compounds. They're mostly halides, carbonyls, cyclopentadienyls and β-diketonates, with no amide or alkoxide. Some vibrations, single points and gases' shapes were redone after its first scores.", "On 69 measured crystals the enthalpy's mean error was 13% in rev-vdW-DF2, 13% in r²SCAN-D4, 19% in r²SCAN+rVV10 and 11% in PBE0-D4, with biases of +8%, +3%, +17% and +3%. Part of that is the measurements', as two of one compound differ by 13% on average, in the 39 that have several. In rev-vdW-DF2 the change between 92 like pairs was off by 14 kJ/mol (81% of its mean size), with the right sign in 40 of the 53 changes of 10 kJ/mol or more.", "On 29, the kelvins at which a measured pressure is reached were off by 8%, 12%, 8% and 12%, in that order of methods, and the pressures by a mean 1.0, 1.6, 1.0 and 1.7 powers of ten. For the 16 metal-organics, hypothetical packings included, log10 of the calculated pressure over the measured one averaged +1.2, +1.9, +0.1 and +2.4, and 9 M(acac)3's entropies of sublimation were 12 to 20% too high, which r²SCAN+rVV10's high enthalpies offset.", "Hypothetical packings were off by 24% in 25 enthalpies and 15% in 6 temperatures, in rev-vdW-DF2. The worst temperature, ZrBr4's, was off by -44%.", "A second DFT program, our DFT code, repeated 44 early crystals' static energies on the same structures. It differed by a mean 1.5% in r²SCAN+rVV10, but was always lower in rev-vdW-DF2: by 4 to 7% for compounds with carbon, and by up to 18% for halides.", "In small crystals, 680 eV (six tested) or finer grids (five) moved the static energies by 0.6% at most. Another 3 Å on the least vacuum and the mesh's least repeat (eleven) moved them by up to 0.3%, or 2% in SbI3. A larger cell for the vibrations moved six crystals' entropies by up to 1.6%, and their lowest optical modes by up to 7%, but in 39 whose first cell had forces of over 0.04 eV/Å it moved the entropy by up to 6%, and in 17 of those a low mode by 10 to 58%. ", "For a random 30 early molecules of over 35 atoms, a longer search of the gas's shapes, from another seed, gained at most 0.6 kJ/mol (0.3% of the static energy). "], "spin": {"net_unpaired_electrons": "0", "about": "No other spin of the crystal's own molecule was calculated. The monomer's spin was chosen separately."}, "sublimation": [{"change": "Li2(C14H26N3Si)2, crystal → Li2(C14H26N3Si)2, gas", "static_energy_kJ_per_mol": {"rev-vdW-DF2": 176.0, "r²SCAN-D4": 154.1, "r²SCAN+rVV10": 178.8, "PBE0-D4": 148.6, "range": "30.2 kJ/mol, 18% of their mean size"}, "enthalpy_at_298_K_kJ_per_mol_guessed_as_2RT_less": {"rev-vdW-DF2": 171.0, "r²SCAN-D4": 149.1, "r²SCAN+rVV10": 173.9, "PBE0-D4": 143.7, "range": "30.2 kJ/mol, 19% of their mean size"}}, {"change": "1/2 Li2(C14H26N3Si)2, crystal → LiC14H26N3Si (the monomer), gas", "static_energy_kJ_per_mol": {"rev-vdW-DF2": 175.5, "r²SCAN-D4": 165.5, "r²SCAN+rVV10": 179.4, "PBE0-D4": 165.3, "range": "14.1 kJ/mol, 8% of their mean size"}, "enthalpy_at_298_K_kJ_per_mol_guessed_as_2RT_less": {"rev-vdW-DF2": 170.6, "r²SCAN-D4": 160.5, "r²SCAN+rVV10": 174.5, "PBE0-D4": 160.4, "range": "14.1 kJ/mol, 8% of their mean size"}}], "parts_of_the_first_static_energy_kJ_per_mol": {"parting_the_rigid_molecules_in_rev-vdW-DF2": 180.5, "their_relaxing_in_the_gas_in_rev-vdW-DF2": -4.5, "the_D4_term_of_r²SCAN-D4": 108.2, "the_D4_term_of_PBE0-D4": 171.3}, "in_rev-vdW-DF2": {"mean_bonds_Å": {"measured": {"Li–N": 2.032, "Li to Li (bridged, and perhaps no bond)": 2.495}, "relaxed_crystal": {"Li–N": 2.017, "Li to Li (bridged, and perhaps no bond)": 2.478}, "gas": {"Li–N": 2.019, "Li to Li (bridged, and perhaps no bond)": 2.482}}, "crystal": {"density_g_per_cm3": 1.113, "short_contacts_between_molecules_Å": {"C···H": 2.6, "N···H": 2.63, "H···H": 2.27}, "space_group": "C2/c", "hall_symbol": "-C 2yc", "cell_Å_and_degrees": [9.486, 18.037, 19.207, 90.0, 99.702, 90.0], "fractional_sites": "Si 0.3737 0.0500 0.3514; N 0.6343 0.1706 0.4340; N 0.7155 0.1346 0.3917; N 0.4066 0.1336 0.3128; C 0.8094 0.1163 0.5066; C 0.5173 0.2171 0.4065; C 0.6886 0.1607 0.5038; C 0.8213 0.1010 0.4359; C 0.4134 0.1994 0.3506; C 0.6194 0.1931 0.5607; C 0.9274 0.0531 0.4081; C 0.2754 0.2722 0.2484; C 0.1521 0.2244 0.3443; C 0.3197 0.3320 0.3666; C 0.2934 0.2571 0.3283; C 0.3449 0.0610 0.4456; C 0.2108 0.0042 0.2977; C 0.0240 0.4804 0.3521; Li 0.6138 0.1333 0.2925; H 0.8788 0.0969 0.5540; H 0.5175 0.2686 0.4358; H 0.6180 0.2542 0.5593; H 0.6778 0.1758 0.6125; H 0.5073 0.1745 0.5559; H 0.3952 0.4942 0.4073; H 0.0340 0.0575 0.4409; H 0.9362 0.0689 0.3536; H 0.1967 0.3171 0.2343; H 0.2337 0.2234 0.2170; H 0.3765 0.2898 0.2322; H 0.0621 0.2618 0.3247; H 0.1563 0.2170 0.4017; H 0.1303 0.1702 0.3183; H 0.4193 0.3581 0.3562; H 0.3255 0.3265 0.4242; H 0.2307 0.3700 0.3474; H 0.4471 0.0723 0.4807; H 0.3014 0.0094 0.4644; H 0.2708 0.1067 0.4518; H 0.1153 0.0398 0.2931; H 0.7276 0.4912 0.2435; H 0.6856 0.4513 0.3219; H 0.0688 0.4811 0.3028; H 0.9842 0.4237 0.3581; H 0.1122 0.4906 0.3963"}, "gas": {"Li2(C14H26N3Si)2": {"search": "The learned potential OrbMol-v2 relaxed 40 shaken starts, with any groups turned, and no other isomer tried. DFT relaxed the shape that it has in the crystal's start, and the potential's lowest. They ended within 0.3 kJ/mol.", "ligand_atoms_at_bonding_distance": "Li has 3 N (×2)", "dipole_D": 1.52, "structure_Å": "Si -2.080 -1.879 -0.952; Si 2.726 -0.880 -0.746; N -2.118 -1.425 2.520; N 1.915 2.293 -1.986; N -0.802 -1.799 2.427; N 0.840 1.635 -2.528; N -1.552 -0.408 -0.207; N 1.609 0.168 0.059; C -1.933 -3.286 3.699; C 2.114 2.509 -4.176; C -2.598 -0.198 1.989; C 2.064 2.478 -0.585; C -2.826 -2.300 3.291; C 2.700 2.840 -2.959; C -0.690 -2.935 3.136; C 0.966 1.759 -3.860; C -2.319 0.261 0.731; C 1.909 1.489 0.346; C -4.273 -2.105 3.584; C 3.913 3.642 -2.638; C 0.613 -3.658 3.222; C -0.019 1.121 -4.783; C -1.794 2.526 -0.279; C -3.970 1.400 -0.760; C -3.548 2.411 1.484; C 0.888 1.344 2.661; C 3.362 1.198 2.359; C 2.190 3.386 2.084; C -2.901 1.641 0.323; C 2.078 1.873 1.839; C -3.833 -2.376 -0.467; C -2.028 -1.668 -2.833; C -0.974 -3.368 -0.565; C 4.410 -0.087 -1.049; C 2.987 -2.429 0.311; C 2.114 -1.497 -2.429; Li 0.096 -0.765 0.984; Li -0.036 0.512 -1.140; H -2.156 -4.144 4.325; H 2.476 2.781 -5.164; H -3.216 0.354 2.691; H 2.314 3.501 -0.318; H -4.436 -1.265 4.280; H -4.688 -3.010 4.046; H -4.841 -1.884 2.667; H 3.649 4.625 -2.212; H 4.499 3.816 -3.550; H 4.550 3.128 -1.901; H 0.690 -4.441 2.448; H 0.724 -4.147 4.200; H 1.456 -2.967 3.079; H 0.322 0.122 -5.106; H -0.159 1.732 -5.687; H -0.994 0.996 -4.292; H -2.185 3.540 -0.465; H -1.448 2.146 -1.252; H -0.925 2.624 0.392; H -4.344 2.363 -1.146; H -4.825 0.838 -0.351; H -3.548 0.831 -1.602; H -2.829 2.607 2.296; H -4.412 1.874 1.904; H -3.916 3.383 1.118; H 0.888 0.245 2.724; H -0.082 1.675 2.254; H 0.955 1.713 3.698; H 3.471 1.368 3.443; H 4.253 1.606 1.855; H 3.327 0.112 2.182; H 2.286 3.576 3.165; H 1.299 3.925 1.725; H 3.080 3.817 1.598; H -3.889 -2.658 0.596; H -4.144 -3.254 -1.058; H -4.564 -1.573 -0.647; H -2.732 -0.889 -3.168; H -1.024 -1.382 -3.188; H -2.296 -2.607 -3.345; H 0.098 -3.161 -0.717; H -1.234 -4.210 -1.228; H -1.109 -3.705 0.475; H 4.340 0.733 -1.781; H 5.102 -0.840 -1.461; H 4.859 0.314 -0.128; H 3.450 -2.179 1.280; H 2.038 -2.949 0.522; H 3.645 -3.152 -0.200; H 1.087 -1.896 -2.395; H 2.762 -2.315 -2.788; H 2.139 -0.693 -3.182"}, "LiC14H26N3Si (the monomer)": {"search": "The learned potential OrbMol-v2 relaxed 32 shaken starts, with its groups turned and its ligands swung about the metal. DFT relaxed the shape that it has in the crystal's start, and the potential's lowest. They ended within 0.3 kJ/mol. A longer search with the potential, from another seed, then proposed a form. DFT relaxed that, which gained under 0.3 kJ/mol, if anything.", "net_unpaired_electrons": 0, "ligand_atoms_at_bonding_distance": "Li has 2 N", "dipole_D": 3.23, "structure_Å": "Si -0.331 -0.650 -2.023; N -0.259 -1.325 1.584; N -0.476 0.033 1.612; N 0.920 -0.236 -0.955; C -2.197 -0.884 2.659; C 0.452 0.972 1.091; C -1.314 -1.880 2.212; C -1.639 0.327 2.256; C 1.086 0.829 -0.119; C -1.440 -3.365 2.322; C -2.118 1.726 2.415; C 3.498 1.203 -0.643; C 1.731 2.446 -1.913; C 2.247 3.071 0.448; C 2.127 1.897 -0.532; C -0.490 -2.548 -1.903; C -1.992 0.119 -1.550; C -0.020 -0.273 -3.848; Li 0.918 -1.782 0.113; H -3.129 -1.019 3.201; H 0.614 1.822 1.748; H -2.108 -3.773 1.545; H -1.858 -3.653 3.298; H -0.460 -3.852 2.216; H -1.484 2.302 3.111; H -3.143 1.731 2.808; H -2.105 2.256 1.449; H 3.826 0.828 0.341; H 4.259 1.912 -1.009; H 3.438 0.354 -1.339; H 2.463 3.200 -2.247; H 0.738 2.926 -1.877; H 1.701 1.638 -2.656; H 2.576 2.741 1.446; H 1.293 3.612 0.553; H 2.996 3.787 0.073; H 0.463 -3.057 -2.140; H -1.229 -2.930 -2.625; H -0.840 -2.889 -0.910; H -1.898 1.216 -1.479; H -2.772 -0.100 -2.298; H -2.341 -0.248 -0.571; H -0.043 0.811 -4.046; H -0.789 -0.743 -4.484; H 0.964 -0.651 -4.169"}}}, "run_times": ["r²SCAN single point on a molecule, to choose its spin, in VASP (90 atoms): 196 s on 32 vCPUs (AMD EPYC).", "rev-vdW-DF2 relaxation of a crystal and its cell in VASP (180 atoms): 4,712 s on 16 vCPUs (Intel Xeon).", "single points on a crystal, up to r²SCAN+rVV10, in VASP (180 atoms): 1,613 s on 16 vCPUs (Intel Xeon).", "single points on a crystal, up to PBE0, in VASP (180 atoms): 25,842 s on 16 vCPUs (AMD EPYC).", "rev-vdW-DF2 single point on a molecule in its crystal's shape, in VASP (90 atoms): 181 s on 32 vCPUs (Intel Xeon).", "a search of a molecule's shapes, with the learned potential OrbMol-v2, 4 runs (45 to 90 atoms): 99 to 626 s each on 8 vCPUs (AMD EPYC, Intel Xeon).", "rev-vdW-DF2 relaxation of a molecule in VASP, 2 runs (90 atoms): 1,053 to 1,562 s each on 32 vCPUs (AMD EPYC, Intel Xeon).", "single points on a molecule, up to r²SCAN+rVV10, in VASP (90 atoms): 878 s on 32 vCPUs (AMD EPYC).", "single points on a molecule, up to PBE0, in VASP (90 atoms): 2,172 s on 32 vCPUs (AMD EPYC).", "r²SCAN single point on a molecule, to choose its spin, in VASP (45 atoms): 63 s on 16 vCPUs (Intel Xeon).", "rev-vdW-DF2 relaxation of a molecule in VASP, 3 runs (45 atoms): 717 to 1,218 s each on 16 vCPUs (Intel Xeon).", "single points on a molecule, up to r²SCAN+rVV10, in VASP (45 atoms): 423 s on 16 vCPUs (AMD EPYC).", "single points on a molecule, up to PBE0, in VASP (45 atoms): 152 s on 16 vCPUs (Intel Xeon)."]}